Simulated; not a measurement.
{"formula": "K2Mg(CO3)2·4H2O", "space_group": "P2_1/c", "property": "band gap", "method": {"name": "HSE06, without phonons or spin–orbit coupling, but for the values that name the coupling", "program": "dft"}, "notes": ["Coordinates of k are in the reciprocal axes of the conventional cell."], "structure": {"cell": {"a": 6.707, "b": 6.178, "c": 12.005, "beta": 113.11}, "sites": [["K", "4e", 0.2284, 0.1359, 0.318], ["Mg", "2a", 0, 0, 0], ["H", "4e", 0.1958, 0.6528, 0.3601], ["H", "4e", 0.2112, 0.7015, 0.9757], ["H", "4e", 0.3125, 0.1836, 0.5772], ["H", "4e", 0.4313, 0.0942, 0.1126], ["C", "4e", 0.2581, 0.6416, 0.174], ["O", "4e", 0.109, 0.7168, 0.4032], ["O", "4e", 0.1227, 0.7005, 0.6472], ["O", "4e", 0.2975, 0.1605, 0.0545], ["O", "4e", 0.3137, 0.5456, 0.2768], ["O", "4e", 0.3384, 0.5772, 0.0977]], "relaxed_in": "r²SCAN+rVV10", "starting_structure": "a calculated one from the Materials Project"}, "values": {"band_gap_eV": 6.79, "gap_type": "indirect, but nearly direct", "valence_top_at": "zone-boundary point k = (0, 0.5, 0)", "conduction_bottom_at": "Γ", "least_direct_gap_eV": 6.81, "least_direct_gap_at": "Γ", "band_gap_with_spin_orbit_eV": 6.79}, "ground_state": {"method": "r²SCAN+rVV10", "program": "dft", "energy_above_hull_meV_per_atom": 0, "band_gap_eV": 5.44, "magnetic_order": "none"}, "notes_on_the_results": {"notes": ["Spin–orbit coupling doesn't change the gap in r²SCAN on this structure, and so is taken not to change HSE06's."], "on_the_method": {"known_error": "In our tests on 19 crystals other than halides to which it gave over 6 eV, HSE06 missed the measured gap, mostly an edge of absorption, by 0.65 eV on average, and was usually too narrow."}}, "run_times": {"this_property": ["HSE06 single point with band energies (46 atoms, 12 k-points, bands at 6 k-points): 34 s on 16 vCPUs (AMD EPYC).", "r²SCAN single point, 2 runs (46 atoms): 8 s (24 k-points) and 16 s (90 k-points) on 16 vCPUs (AMD EPYC).", "r²SCAN single point with band energies, 2 runs (46 atoms, 24 k-points): 8 s (bands at 19 k-points) and 21 s (bands at 75 k-points) on 16 vCPUs (AMD EPYC).", "r²SCAN+SOC single point with band energies (46 atoms, 24 k-points, with a search for the band edges over many further k-points): 24 s on 16 vCPUs (AMD EPYC).", "Together these used 30 vCPU-minutes.", "Of these, the runs added for a study of the band edges with spin–orbit coupling (methods run: r²SCAN, r²SCAN+SOC) used 21 vCPU-minutes.", "A calculation may also rest on runs that weren't added for it."]}}